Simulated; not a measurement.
{"formula": "BiMnSe2I", "space_group": "C2/m", "property": "band gap", "method": {"name": "HSE06, without phonons or spin–orbit coupling, but for the values that name the coupling", "program": "dft", "known_error": "In our tests on 44 magnetic insulators of 3d metals, HSE06 missed the measured gap, mostly an edge of absorption, by 0.7 eV on average, and was usually too wide."}, "notes": ["Whether the gap is direct is judged in the zone of the magnetic cell, which is twice as large as the crystal's primitive cell and folds its bands.", "That is with the moments along c, and is only an estimate, since a magnet's band edges may be other states in the two methods.", "The remaining notes are on the crystal's structure and ground state.", "r²SCAN+rVV10 can choose the wrong magnetic order, or give one to a crystal that really has none."], "caution": "The crystal's structure or ground state is in some doubt; see the notes after the results.", "structure": {"cell": {"a": 13.342, "b": 4.101, "c": 10.008, "beta": 91.6}, "sites": [["Bi", "4i", 0.2887, 0, 0.1916], ["Mn", "2a", 0, 0, 0], ["Mn", "2c", 0, 0, 0.5], ["Se", "4i", 0.0702, 0, 0.756], ["Se", "4i", 0.3642, 0, 0.9423], ["I", "4i", 0.363, 0, 0.5702]], "relaxed_in": "r²SCAN+rVV10", "starting_structure": "a calculated one from the Materials Project"}, "values": {"band_gap_eV": 2.09, "gap_type": "indirect", "least_direct_gap_eV": 2.18, "band_gap_with_spin_orbit_eV": 1.58}, "ground_state": {"method": "r²SCAN+rVV10", "program": "dft", "energy_above_hull_meV_per_atom": 4, "band_gap_eV": 1.54, "band_gap_with_spin_orbit_eV": 1.03, "magnetic_order": "antiferromagnetic"}, "notes_on_the_results": {"notes": ["The gap with spin–orbit coupling is HSE06's, less the 0.51 eV that the coupling takes from the gap in r²SCAN+rVV10 on this structure.", "The remaining notes are on the crystal's structure and ground state.", "The ground state's band edges weren't searched for again with spin–orbit coupling, so its gap with that may be too wide."]}, "run_times": {"this_property": ["HSE06 single point with band energies (20 atoms, 12 k-points, bands at 11 k-points, spin-polarised): 2.1 min on 16 vCPUs (AMD EPYC)."]}}